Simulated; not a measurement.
{"formula": "SrS", "space_group": "Fm-3m", "property": "the cohesive energy", "method": {"name": "diffusion Monte Carlo on cohesion, starting from the crystal as relaxed in r²SCAN+rVV10", "program": "QMCPACK 4.4.0; Quantum ESPRESSO 7.5", "as_run": ["QMCPACK calculated the energy by diffusion Monte Carlo, with the nodes of LDA's orbitals, for the structure that r²SCAN+rVV10 relaxed, and moved no atom."], "by_quantity": ["cohesive energy: diffusion Monte Carlo"], "in_general": "Fixed-node diffusion Monte Carlo on LDA's orbitals with ccECP pseudopotentials, extrapolated from two supercells and two time steps, without vibrations or spin–orbit coupling. In our tests this set-up missed twelve simple crystals' measurements without zero-point energy (Goldzak et al., 2022) by 0.05 eV per atom on average and 0.12 at most. r²SCAN's average was 0.06. This set-up missed some compounds of Ti or later groups' metals by up to 0.8. Quantum ESPRESSO gives the crystal's orbitals and size corrections, and QMCPACK its energy. The free atoms are QMCPACK's on PySCF's orbitals, or PySCF's alone for H, Li, Be, Na and Mg. Our own scripts extrapolate the energies.", "caveats": ["The error is that of the walks' statistics and of the extrapolation from two supercells to an endless crystal, with an allowance for the fixed nodes and the pseudopotentials. That allowance, 0.06 eV per atom, mostly cancels between two forms of one formula. But a run scatters by about 0.02, or about its statistical error where that is larger, and such scatter doesn't cancel."]}, "notes": ["QMCPACK calculated the energy by diffusion Monte Carlo, with the nodes of LDA's orbitals, for the structure that r²SCAN+rVV10 relaxed, and moved no atom.", "The error is that of the walks' statistics and of the extrapolation from two supercells to an endless crystal, with an allowance for the fixed nodes and the pseudopotentials. That allowance, 0.06 eV per atom, mostly cancels between two forms of one formula. But a run scatters by about 0.02, or about its statistical error where that is larger, and such scatter doesn't cancel. The statistical error is a chosen aim, which longer walks would lower."], "values": {"cohesive_energy_by_diffusion_Monte_Carlo_in_eV_per_atom": 4.73, "correction_by_diffusion_Monte_Carlo_to_the_cohesive_energy_in_eV_per_atom": -0.27}, "structure": {"cell": {"a": 6.017}, "sites": [["Sr", "4a", 0, 0, 0], ["S", "4b", 0.5, 0.5, 0.5]], "relaxed_in": "r²SCAN+rVV10", "starting_structure": "a measured one from the Crystallography Open Database"}, "notes_on_the_results": {"notes": ["Cohesive energy by diffusion Monte Carlo: 4.73 ± 0.07 eV per atom, from free atoms with the same pseudopotentials, without zero-point motion.", "r²SCAN+rVV10 itself gives 5.00 eV per atom, so the correction by diffusion Monte Carlo is −0.27 ± 0.07.", "The walks were in supercells of 8 and 32 atoms at a time step of 0.025 Ha⁻¹, and in the smaller at 0.05 too. Their cohesive energies were first corrected in LDA, by −0.041 and −0.017 eV per atom for their k-points, and by −0.750 and −0.187 for their size, after Kwee, Zhang and Krakauer (2008). The extrapolation to an endless crystal then changes the larger's by +0.021, and that to no time step by −0.012. The walks' statistics alone give an error of 0.017."], "on_the_method": {"uncertainty_of_the_calculation": {"cohesive energy": "0.07 eV per atom"}}}, "run_times": {"this_calculation": ["Quantum ESPRESSO, LDA ground states without and with the KZK finite-size correction (2 atoms, 6×6×6 k-mesh, 170 Ry cutoff): 19 s on 16 vCPUs (Intel Xeon)."]}}